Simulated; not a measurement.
{"formula": "RbCdSbS3", "space_group": "P2_1/m", "property": "Mössbauer parameters", "of": {"nucleus": "121Sb"}, "method": {"name": "r²SCAN+rVV10", "program": "dft", "known_error": "In our tests its isomer shifts missed 16 measured ones by 0.5 mm/s on average, and its quadrupole couplings missed 83 measured ones of various elements, three of them Sb's, by 10% in the median."}, "notes": ["The parameters are for atoms at rest. Velocities are for the γ ray of 37.13 keV. The coupling is eQVzz, for the ground level's tabulated quadrupole moment Q of −543 mb (Stone, IAEA, INDC(NDS)-0833, 2021).", "The isomer shift is against InSb, from the density at the nucleus by a straight line that is fitted to the measured shifts of 16 sites. In our tests that line put InSb itself at +0.47 mm/s, and not at zero. How well it ranks similar crystals hasn't been tested.", "Spin–orbit coupling is left out, which can move the gradients at and beside Sb. In our tests it moved some heavy elements' by next to nothing, and Bi's in Bi₂Se₃ by over half.", "The remaining notes are on the crystal's structure and ground state.", "The gap in r²SCAN+rVV10 is typically 20 to 30% too narrow, by our tests."], "values": {"sites": {"Sb": {"isomer_shift_mm_per_s": -6.66, "quadrupole_coupling_mm_per_s": 10.48, "Vzz_1e21_V_per_m2": -23.9, "asymmetry": 0.05, "Vzz_axis": "towards a neighbouring S"}}}, "structure": {"cell": {"a": 9.066, "b": 4.074, "c": 9.857, "beta": 102.08}, "sites": [["Rb", "2e", 0.1706, 0.25, 0.2165], ["Cd", "2e", 0.1071, 0.25, 0.6052], ["Sb", "2e", 0.647, 0.25, 0.1327], ["S", "2e", 0.154, 0.25, 0.8695], ["S", "2e", 0.5772, 0.25, 0.8805], ["S", "2e", 0.8106, 0.25, 0.5106]], "relaxed_in": "r²SCAN+rVV10", "starting_structure": "a calculated one from the Alexandria database"}, "ground_state": {"method": "r²SCAN+rVV10", "program": "dft", "energy_above_hull_meV_per_atom": 63, "magnetic_order": "none"}, "notes_on_the_results": {"notes": ["By Löwdin's projections, Sb's valence shell holds 1.88 s and 2.35 p electrons, of which the p orbital along the axis of Vzz holds 0.87 electrons, and the two across it 0.74 each on average. These counts move charge from anions to cations, so they compare only between sites with like neighbours, and to about 0.03 electron. In our tests an imbalance of under 0.2 electron followed the gradient poorly. In a few test crystals an s electron was worth about −19 mm/s of shift, and a p electron +1."]}, "run_times": {"this_property": ["r²SCAN+rVV10 single point with electric field gradients (12 atoms, 120 k-points): 11 s on 16 vCPUs (Intel Xeon).", "r²SCAN+rVV10 single point (12 atoms, 120 k-points): 18 s on 16 vCPUs (Intel Xeon).", "Together these used 7.7 vCPU-minutes."]}}